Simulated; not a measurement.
{"formula": "SrMgSi", "space_group": "Pnma", "property": "point defect", "of": {"defect": "Li on Sr's site"}, "method": {"name": "r²SCAN supercell at one k-point, searched from several starting structures in PBEsol, corrected for its size, and set against HSE06's band edges", "program": "VASP 6.6.1, with our DFT code for the band edges and the permittivity, and pydefect 0.10.1 for the correction", "known_error": "Twenty-four acceptors' levels were 0.26 eV from measured ones on average, and mostly too deep; formation energies were 0.5 eV off for Schottky and Frenkel pairs, nearly all in halides, and a like calculation of neutral oxygen vacancies was 0.8 eV off."}, "notes": ["Charges from +1 to −1 were calculated, in a supercell of 48 atoms whose images lie 11.5 Å apart. There, at one mean-value k-point, away from Γ, VASP relaxed eight defect structures with PBEsol, and then, with r²SCAN, the best at each charge that the defect held. A relaxation stops, often at its first step in the second functional, once it is predicted to gain under 4 meV more in the first or 8 meV in the second, and that gain is counted. One that runs out of steps may have up to 50 meV left. The size correction (after Kumagai and Oba) uses a static permittivity of 24 to 30 by axis, from our DFT code's perturbation theory with r²SCAN. That functional gives this crystal a direct gap of only 0.27 eV, so the permittivity is a rough one, from a coarse k-mesh that avoids the points of high symmetry.", "Aligned by the mean electrostatic potential, HSE06's valence-band top lies 0.16 eV below r²SCAN's, and its conduction-band bottom 0.04 eV below r²SCAN's, whose gap is 0.23 eV with the supercell's settings. Unless it is said below, a deep level stays put while those edges move, so its depth changes by that edge's shift.", "Only the nearest neighbours are listed, so longer bonds may be left out.", "The remaining notes are on the crystal's structure and ground state.", "A real form can lie above another if it is made at high pressure or temperature. DFT can also misrank two forms, as r²SCAN puts rutile above anatase, and hcp Co above bcc."], "caution": "The crystal's structure or ground state is in some doubt; see the notes after the results.", "structure": {"cell": {"a": 7.82, "b": 4.597, "c": 8.476}, "sites": [["Sr", "4c", 0.0139, 0.25, 0.1843], ["Mg", "4c", 0.1427, 0.25, 0.5646], ["Si", "4c", 0.2824, 0.25, 0.8923]], "relaxed_in": "r²SCAN", "starting_structure": "a calculated one from the Materials Project"}, "values": {"host_band_gap_eV": 0.35, "stable_charges": [0, -1], "transition_levels": [{"charges": "0/-1", "above_valence_band_eV": 0.01, "below_conduction_band_eV": 0.35, "kind": "shallow acceptor"}], "formation_energy_with_fermi_level_at_valence_band_top_eV": {"0": 0.75, "-1": 0.76}, "formation_energy_with_fermi_level_in_mid_gap_eV": 0.58, "growth_for_these_energies": {"favours_the_defect": "most", "chemical_potentials_from_elements_at_0_K_eV": {"Li": -0.34, "Sr": -0.88}, "in_equilibrium_with": ["solid SrMg₂Si₂ (structure by analogy)", "solid Li₂SrMg₂Si₂ from OQMD"]}}, "ground_state": {"method": "r²SCAN", "program": "our DFT code", "energy_above_hull_meV_per_atom": 12, "magnetic_order": "none"}, "notes_on_the_results": {"notes": ["The level (0/−1) is shallow: no deeper state of its hole was found by a search that began in PBEsol, and a hydrogen-like model with a calculated band mass of 0.37 free-electron masses binds it by under 0.01 eV.", "At a charge of −1, it has 5 Si at 2.93 to 3.57 Å, 6 Mg at 3.28 to 3.67 Å and 2 Sr at 3.70 to 3.73 Å, where Sr had 5 Si at 3.25 to 3.33 Å, 6 Mg at 3.36 to 3.68 Å and 2 Sr at 3.88 Å, and lies 0.3 Å off the site.", "The remaining notes are on the crystal's structure and ground state.", "The crystal lies 12 meV per atom above another structure of this formula, one built by analogy with a form of BaMgSi, in space group P4/nmm.", "In r²SCAN, a gap as narrow as this crystal's is often half the real one, or less."]}, "run_times": {"this_property": ["Our DFT code, r²SCAN single point (12 atoms, 45 k-points): 5 s on 4 vCPUs (AMD EPYC).", "Our DFT code, HSE06 single point with band energies, 2 runs (12 atoms, 54 k-points, bands at 4 k-points): 80 to 91 s each on 16 vCPUs (Intel Xeon).", "Our DFT code, r²SCAN single point with band energies (12 atoms, 72 k-points, bands at 4 k-points): 7 s on 4 vCPUs (AMD EPYC).", "Our DFT code, r²SCAN DFPT permittivity and Born charges with their ground state (12 atoms, 45 k-points): 98 s on 16 vCPUs (Intel Xeon).", "Our DFT code, r²SCAN DFPT Γ-point phonons with their ground state (12 atoms, 45 k-points): 7.0 min on 16 vCPUs (Intel Xeon).", "pydefect, finite-size charge corrections, 7 runs: 2 to 3 s each on 4 vCPUs (AMD EPYC), summing to 19 s.", "Its runs, timed or not, include those on the perfect crystal, and any on an element, but not those behind its hull of competing phases."]}}